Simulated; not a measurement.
{"formula": "CrMnFe", "space_group": "I4mm", "property": "orbital make-up of the electronic states", "method": {"name": "r²SCAN, with Löwdin's projections of the states", "program": "our DFT code", "known_error": "In our tests on 61 crystals, our DFT code and VASP agreed within 0.05 eV on a centre and 1 point on a share nine times in ten, but another choice of orbitals often changes a share by 10 to 60% of itself, and typically moves a centre by 0.1 eV, or by 0.3 for an early metal's d and 0.7 for a metal's p."}, "notes": ["Our DFT code projects the states on free atoms' orbitals, made orthogonal by Löwdin's method, and our own script averages over energy, so counts and shares are approximate.", "A shell's centre is the mean energy of the middle 80% of its filled states, over all its element's atoms, and its marks are the means around their 10% and 90% points. Its count includes its share of the bonds, so a formally empty shell has one too.", "Energies are from the Fermi level, and states are counted down to −12 eV, or −17 for Cr 3d. A shell may have gaps between its marks, so its centre is a mean and needn't be a level. Weight in a distant band can pull a mark far out, and the centre too.", "Densities of states are of both spins, and are converged to about 5%, except beside narrow peaks and in dips. Those at the Fermi level are averaged over about 0.1 eV, so beside a steep edge they take in its tail.", "The rest of the states lies in shells that aren't named, such as most elements' outer s, or in no orbital, as between the atoms. Most metals' empty p shells aren't projected on, so their neighbours' counts and shares take in part of that weight.", "The remaining notes are on the crystal's structure and ground state.", "r²SCAN puts the magnetic metals Cr, Fe and Co too low in energy beside many of their compounds, so one that has been made can seem unstable, most of all where that element is among its competing phases.", "r²SCAN can give a metal moments that are too large, or that the real one lacks, and can choose the wrong order.", "r²SCAN's large moments on Mn made several metals' volumes over 5% too large in our tests."], "values": {"filled_shells": {"Cr 3d": {"electrons_per_atom": 5.1, "centre_eV": -2.78, "lower_mark_eV": -4.4, "upper_mark_eV": -1.0}, "Mn 3d": {"electrons_per_atom": 5.7, "centre_eV": -2.69, "lower_mark_eV": -4.5, "upper_mark_eV": -1.1}, "Fe 3d": {"electrons_per_atom": 6.7, "centre_eV": -3.11, "lower_mark_eV": -4.7, "upper_mark_eV": -1.1}}, "states_at_the_fermi_level_per_eV_per_atom": 0.42, "mean_states_per_eV_per_atom_in_ranges_from_the_fermi_level": {"−1.5 to 0 eV": 0.77, "−0.3 to 0 eV": 0.41, "0 to 0.3 eV": 0.61, "0 to 1.5 eV": 1.2}, "shares_at_the_fermi_level_percent": {"Fe 3d": 38, "Cr 3d": 25, "Mn 3d": 20, "the rest": 17}, "states_at_the_fermi_level_per_eV_per_atom_of_its_element": {"Cr 3d": 0.32, "Mn 3d": 0.25, "Fe 3d": 0.48}}, "structure": {"cell": {"a": 2.937, "c": 8.793}, "sites": [["Cr", "2a", 0, 0, 0], ["Mn", "2a", 0, 0, 0.3332], ["Fe", "2a", 0, 0, 0.6609]], "relaxed_in": "r²SCAN", "starting_structure": "a calculated one from the Alexandria database"}, "ground_state": {"method": "r²SCAN", "program": "our DFT code", "energy_above_hull_meV_per_atom": 95, "magnetic_order": "ferrimagnetic"}, "notes_on_the_results": {"notes": ["Within 1.5 eV of the Fermi level the density of states, per eV and atom and averaged over about 0.1 eV, is highest (1.74) at +0.80 eV. Within 1.5 eV of the Fermi level it is lowest (0.37) at −0.10 eV."]}, "run_times": {"this_property": ["Our DFT code, r²SCAN single point with density of states (3 atoms, 13×13×13 k-mesh, 23×23×23 k-mesh for the density of states, spin-polarised): 15 s on 16 vCPUs (AMD EPYC)."]}}